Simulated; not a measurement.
{"formula": "ScNi9Zn2", "space_group": "P4/mmm", "property": "magnetic ground state among collinear orders", "method": {"name": "r²SCAN", "program": "dft", "known_error": "On metals of V to Ni other than oxides and halides in our tests, it told rightly whether a magnet has a net moment or is an antiferromagnet in 82 of 96, made strong magnets' net moments 14% too large on average, and gave moments to 13 of 22 that have no magnetic order. Its competing phases and elements may have used any of our builds. Put on one zero, their energies agreed within 0.13 meV per atom in nine of ten, but about one magnetic run in fifty ended in another state."}, "notes": ["The moments are spins alone, and a site's is that within a sphere whose radius is about 0.4 of its atom's shortest bond.", "A label such as Ni1 counts that element's sites, in the structure's order.", "Moments that are too large can reverse the polarisation's sign, as they do in iron.", "In our tests r²SCAN made most magnetic metals' net moments too large, a few by over half. A weak moment can be several times too large, and even a large one may not be real."], "caution": "Some of these results are doubtful; see the notes after them.", "structure": {"cell": {"a": 3.6, "c": 10.631}, "sites": [["Sc", "1a", 0, 0, 0], ["Ni", "1c", 0.5, 0.5, 0], ["Ni", "2e", 0, 0.5, 0.5], ["Ni", "2h", 0.5, 0.5, 0.3368], ["Ni", "4i", 0, 0.5, 0.1779], ["Zn", "2g", 0, 0, 0.3396]], "relaxed_in": "r²SCAN", "starting_structure": "a calculated one from the Alexandria database"}, "values": {"magnetic_order": "ferromagnetic", "kind_of_order_is_decided_in_this_method": true, "net_moment_μB_per_formula_unit": 3.54, "magnetisation_T": 0.3, "site_moments_μB": {"Sc": -0.09, "Ni1": 0.3, "Ni2": 0.5, "Ni3": 0.57, "Ni4": 0.44}, "spin_polarisation_at_fermi_level_percent": -71, "list_of_orders": [{"order": "parallel spins", "energy_meV_per_magnetic_atom": 0}, {"order": "spins opposed in all of the Ni3–Ni3 pairs at 3.47 Å and none at 3.60 Å (0.5 μB on only 2/3 of the Ni)", "energy_meV_per_magnetic_atom": 23}, {"order": "spins opposed in half of the Ni2–Ni3 pairs at 2.50 Å, none of the Ni3–Ni3 pairs at 3.47 Å and all at 3.60 Å (0.3 μB on only 5/9 of the Ni)", "energy_meV_per_magnetic_atom": 41}]}, "ground_state": {"method": "r²SCAN", "program": "dft", "energy_above_hull_meV_per_atom": 44}, "notes_on_the_results": {"notes": ["By their coarse meshes of k-points, the list's energies can be several meV off.", "The polarisation is averaged over about 0.1 eV, and is negative since it favours the minority spin.", "This is the lowest state found from 19 collinear starts. The list's distances and energies, per Ni, are from rougher runs with fewer k-points, on the structure relaxed from parallel spins. With the two compared states relaxed and with the full k-points, the best other state lies 22 meV per Ni higher. The list leaves out further states, from +43 up."]}}